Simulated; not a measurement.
{"formula": "PbSe0.257Po0.743", "space_group": "Fm-3m", "property": "random alloy", "of": {"alloy": "PbSe1-xPox", "x": 0.743}, "method": {"name": "r²SCAN+rVV10 on a special quasirandom cell of 70 atoms, at 0 K and without the entropy of mixing; the gap is HSE06's without spin–orbit coupling, self-consistent on one k-point, plus what a dense mesh adds in the end members, and with degenerate band edges averaged", "program": "The DFT code, and icet 4.0 for the arrangement", "known_error": "In our tests on 56 compounds of Tl, Pb or Bi, HSE06 without spin–orbit coupling missed the measured gap by 0.5 eV on average, and was usually too wide; in 15 alloys, mostly of tetrahedral semiconductors, its bowing was 0.2 eV off on average."}, "notes": ["The distances are means over each shared site's 6 nearest atoms.", "Nearly all the compounds of Po from which the hull is built are copies of like elements' compounds, so a missing competing phase is likelier than usual.", "Polonium has no stable isotope, so this crystal is radioactive."], "caution": "Some of these results are doubtful; see the notes after them.", "structure": {"cell": {"a": 6.516}, "sites": [["Pb", "4a", 0, 0, 0], [{"Se": 0.257, "Po": 0.743}, "4b", 0.5, 0.5, 0.5]], "relaxed_in": "r²SCAN+rVV10", "starting_structure": "one between the relaxed PbSe and PbPo, both begun in the structure of PbSe, which is a measured one from the Crystallography Open Database"}, "values": {"band_gap_eV": 0.77, "band_gap_with_spin_orbit_eV": null, "gap_type": "direct", "valence_top_at": "L", "conduction_bottom_at": "L", "bowing_at_this_x_eV": -0.52, "end_members_gaps_in_this_structure_eV": {"PbSe": 0.72, "PbPo": 0.65}, "mixing_energy_meV_per_atom": 19.9, "interaction_parameter_eV_per_shared_site": 0.209, "formation_energy_eV_per_atom": -0.4, "density_g_per_cm3": 9.19, "volume_Å3_per_atom": 34.58, "volume_above_vegards_law_percent": 1.0, "mean_nearest_neighbour_distances_Å": {"Pb–Se": 3.15, "Pb–Po": 3.3}}, "ground_state": {"method": "r²SCAN+rVV10", "program": "dft", "energy_above_hull_meV_per_atom": 20}, "notes_on_the_results": {"notes": ["Those differ slightly, which adds to the error of any difference between the runs, and can by itself fail a check.", "The gap lies 0.1 eV above the line between the end members', and may be too wide by about as much, since so small a cell lacks the larger clusters that would narrow it. The bowing is in the same doubt.", "The gap with spin–orbit coupling has no value, since the coupling may have inverted r²SCAN+rVV10's bands, whose gap is 0.67 eV without it. Taken as it stands, the coupling's change of −0.49 eV would give 0.28 eV.", "By a learned potential, PbPo would distort in this structure and gain 2 meV per atom. Its energy and volume leave that out, while the alloy's cell was free to distort, so the mixing energy may be too low, and the departure from Vegard's law may be the distortion's.", "The structure is the supercell's average, in PbSe's symmetry, and the atoms lie up to 0.32 Å from its sites. A learned potential took the relaxation's first steps, and DFT finished it.", "The formation energy is relative to fcc Pb, simple cubic Po and trigonal Se."]}, "run_times": {"this_property": ["r²SCAN+rVV10 single point, 3 runs (2 atoms): from 3 s (6×6×6 k-mesh, spin-polarised) to 3 s (6×6×6 k-mesh) on 4 vCPUs (AMD EPYC 9R45), summing to 9 s.", "r²SCAN+rVV10 relaxation (2 atoms, 7×7×7 k-mesh, 4 steps): 10 s on 4 vCPUs (AMD EPYC 7R43).", "r²SCAN+rVV10 single point with band energies, 2 runs (2 atoms, 7×7×7 k-mesh): 3 s (bands at 73 k-points) and 3 s (bands at 3 k-points) on 4 vCPUs (Intel Xeon 6975P-C).", "r²SCAN+rVV10+SOC single point with band energies (2 atoms, 6×6×6 k-mesh, bands at 6 k-points): 4 s on 4 vCPUs (AMD EPYC 9R45).", "r²SCAN+rVV10+SOC single point with density of states (2 atoms, 13×13×13 k-mesh): 9 s on 4 vCPUs (AMD EPYC).", "The learned potential PET-MAD, first guess at the structure, which DFT may not use (2 atoms): 10 s on 4 vCPUs (AMD EPYC).", "r²SCAN+rVV10 single point, 2 runs (2 atoms): 8 s (5×5×5 k-mesh, spin-polarised) and 17 s (280 k-points) on 4 vCPUs (Intel Xeon).", "r²SCAN+rVV10 relaxation, 2 runs (2 atoms): 11 s (8×8×8 k-mesh, 6 steps) and 29 s (5×5×5 k-mesh, 10 steps) on 4 vCPUs.", "r²SCAN+rVV10 relaxation (70 atoms, 2×2×2 k-mesh, 10 steps): 70 min on 16 vCPUs (Intel Xeon).", "r²SCAN+rVV10 single point with band energies, 3 runs (2 atoms): from 3 s (7×7×7 k-mesh, bands at 72 k-points) to 9 s (35 k-points, bands at 4 k-points) on 4 vCPUs, summing to 15 s.", "r²SCAN+rVV10 single point with band energies (70 atoms, 1 k-point, bands at 4 k-points): 2.7 min on 16 vCPUs (AMD EPYC).", "The learned potential PET-MAD, relaxations of the shaken end members, with the choice of their supercell (70 atoms): 2.1 min on 4 vCPUs (AMD EPYC).", "HSE06 single point with band energies, 4 runs (2 atoms, bands at 4 k-points): from 5 s (6×6×6 k-mesh) to 17 s (35 k-points) on 16 vCPUs, summing to 46 s.", "icet and the learned potential PET-MAD, search for a special quasirandom structure, and its relaxation to start DFT from (70 atoms): 2.2 min on 4 vCPUs (AMD EPYC).", "r²SCAN+rVV10 single point (2 atoms, 280 k-points): 6 s on 4 vCPUs (AMD EPYC).", "r²SCAN+rVV10 single point with band energies (2 atoms, 35 k-points, bands at 4 k-points): 7 s on 4 vCPUs (Intel Xeon).", "r²SCAN+rVV10+SOC single point with band energies (2 atoms, 35 k-points, bands at 4 k-points): 11 s on 4 vCPUs (Intel Xeon).", "r²SCAN+rVV10+SOC single point with band energies (2 atoms, 35 k-points, bands at 4 k-points): 26 s on 4 vCPUs (Intel Xeon).", "r²SCAN+rVV10+SOC single point with band energies (70 atoms, 1 k-point, bands at 1 k-point): 31 min on 32 vCPUs (Intel Xeon).", "HSE06 single point with unfolded bands (70 atoms, 1 k-point, bands at 1 k-point): 56 min on 32 vCPUs (Intel Xeon).", "Together these used 66 vCPU-hours.", "Of these, the runs added for a random alloy's supercell (methods run: r²SCAN+rVV10, a learned potential, HSE06, r²SCAN+rVV10+SOC) used 66 vCPU-hours.", "A calculation may also rest on runs that weren't added for it.", "Its runs, timed or not, include those on its pure end members."]}}